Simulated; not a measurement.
{"formula": "K3Na(SO4)2", "space_group": "P-3m1", "property": "orbital make-up of the electronic states", "method": {"name": "r²SCAN, with Löwdin's projections of the states", "program": "our DFT code", "known_error": "In our tests on 61 crystals, our DFT code and VASP agreed within 0.05 eV on a centre and 1 point on a share nine times in ten, but another choice of orbitals often changes a share by 10 to 60% of itself, and typically moves a centre by 0.1 eV, or by 0.3 for an early metal's d and 0.7 for a metal's p."}, "notes": ["Our DFT code projects the states on free atoms' orbitals, made orthogonal by Löwdin's method, and our own script averages over energy, so counts and shares are approximate.", "A shell's centre is the mean energy of the middle 80% of its filled states, over all its element's atoms, and its marks are the means around their 10% and 90% points. Its count includes its share of the bonds, so a formally empty shell has one too.", "What a shell has below the lowest energy that is counted, as in the 2s bands of N, O and F, is left out, so its count can be short.", "Energies are from the valence-band top, and states are counted down to −12 eV, or −17 for K 3p. A shell may have gaps between its marks, so its centre is a mean and needn't be a level. Weight in a distant band can pull a mark far out, and the centre too.", "The shares of the highest filled and the lowest empty state are means over any states that are degenerate with them. Those within 0.3 eV can differ, since a flatter band nearby can outweigh that state.", "The remaining notes are on the crystal's structure and ground state.", "The gap in r²SCAN is typically 20 to 30% too narrow, by our tests."], "caution": "Some of these results are doubtful; see the notes after them.", "structure": {"cell": {"a": 5.661, "c": 7.289}, "sites": [["K", "1a", 0, 0, 0], ["K", "2d", "1/3", "2/3", 0.3257], ["Na", "1b", 0, 0, 0.5], ["S", "2d", "1/3", "2/3", 0.7682], ["O", "2d", "1/3", "2/3", 0.9689], ["O", "6i", 0.191, 0.809, 0.6961]], "relaxed_in": "r²SCAN", "starting_structure": "a measured one from the Crystallography Open Database"}, "values": {"filled_shells": {"K 3p": {"electrons_per_atom": 6.0, "centre_eV": -11.11, "lower_mark_eV": -11.2, "upper_mark_eV": -11.0}, "S 3p": {"electrons_per_atom": 1.2, "centre_eV": -5.75, "lower_mark_eV": -6.1, "upper_mark_eV": -4.2}, "O 2p": {"electrons_per_atom": 5.0, "centre_eV": -2.46, "lower_mark_eV": -6.3, "upper_mark_eV": -0.2}}, "shares_within_0.3_eV_of_the_valence_band_top_percent": {"O 2p": 99, "the rest": 1}, "shares_within_0.3_eV_of_the_conduction_band_bottom_percent": {"O 2p": 3, "the rest": 97}, "shares_of_the_highest_filled_state_percent": {"O 2p": 99, "the rest": 1}, "shares_of_the_lowest_empty_state_percent": {"O 2p": 2, "the rest": 98}}, "ground_state": {"method": "r²SCAN", "program": "our DFT code", "energy_above_hull_meV_per_atom": 0, "magnetic_order": "none"}, "notes_on_the_results": {"notes": ["The highest energy at which K 3p holds most of the states is −10.99 eV, and the next band begins 2.20 eV above that.", "The rest of the states lies in shells that aren't named, such as most elements' outer s, or in no orbital, as between the atoms. At the conduction-band bottom it is so large that the named shells are a poor description. Most metals' empty p shells aren't projected on, so their neighbours' counts and shares take in part of that weight."]}, "run_times": {"this_property": ["Our DFT code, r²SCAN single point with density of states (14 atoms, 100 k-points, 1,152-point k-mesh for the density of states): 12 s on 16 vCPUs (AMD EPYC)."]}}